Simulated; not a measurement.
{"formula": "TlRuOCl4", "space_group": "C2/m", "property": "magnetic ground state among collinear orders", "method": {"name": "r²SCAN+rVV10", "program": "dft", "known_error": "On oxides and halides that come out as metals without a U in our tests, it told rightly whether a magnet has a net moment or is an antiferromagnet in 25 of 44, and gave moments to 32 of 38 that have no magnetic order. Its competing phases and elements may have used any of our builds. Put on one zero, their energies agreed within 0.13 meV per atom in nine of ten, but about one magnetic run in fifty ended in another state."}, "notes": ["The moments are spins alone, and a site's is that within a sphere whose radius is about 0.4 of its atom's shortest bond. That holds only a third to three quarters of a 4d or 5d ion's spin.", "The values with spin–orbit coupling rest on a further run, with no atom moved and the spins started along c. All the others leave it out.", "Without a U, r²SCAN+rVV10 can turn an insulating oxide or halide with moments into a metal.", "The magnetic orders were compared without spin–orbit coupling, which is strong on Ru, and can change which is lowest.", "r²SCAN+rVV10 can give a metal moments that are too large, or that the real one lacks, and can choose the wrong order."], "caution": "Some of these results are doubtful; see the notes after them.", "values": {"magnetic_order": "antiferromagnetic", "kind_of_order_is_decided_in_this_method": true, "net_moment_μB_per_formula_unit": 0.0, "site_moments_μB": {"Ru": [0.71, -0.71]}, "with_spin_orbit": {"sizes_of_spin_moments_μB": {"Ru": 0.7}}, "without_it_on_the_same_k_points": {"sizes_of_spin_moments_μB": {"Ru": 0.72}}, "list_of_orders": [{"order": "the ground state's order (spins opposed in all of the Ru–Ru pairs at 3.66 Å and none at 7.07 Å)", "energy_meV_per_magnetic_atom": -43}, {"order": "spins opposed in all of the Ru–Ru pairs at 3.66 Å and half at 7.07 Å", "energy_meV_per_magnetic_atom": -29}, {"order": "spins opposed in all of the Ru–Ru pairs at 3.66 Å and all at 7.07 Å", "energy_meV_per_magnetic_atom": -28}, {"order": "no moments", "energy_meV_per_magnetic_atom": 0}]}, "structure": {"cell": {"a": 11.916, "b": 3.682, "c": 7.078, "beta": 108.06}, "sites": [["Tl", "2a", 0, 0, 0], ["Ru", "2d", 0, 0.5, 0.5], ["O", "2c", 0, 0, 0.5], ["Cl", "4i", 0.3541, 0, 0.187], ["Cl", "4i", 0.3588, 0, 0.6686]], "relaxed_in": "r²SCAN+rVV10", "starting_structure": "a calculated one, made by putting other elements into a structure from the Materials Project or the Crystallography Open Database and relaxing it with the learned potential PET-OMat"}, "ground_state": {"method": "r²SCAN+rVV10", "program": "dft", "energy_above_hull_meV_per_atom": 45}, "notes_on_the_results": {"notes": ["By their coarse meshes of k-points, the list's energies can be several meV off.", "Spins are opposed in all of the Ru–Ru pairs at 3.68 Å. The spins form alternating (110) layers, 3.5 Å apart. The pairs that O bridges at over 140° are Ru–O–Ru at 3.68 Å (180°), all opposed.", "This is the lowest state found from 13 collinear starts. The list's distances and energies, per Ru, are from rougher runs with fewer k-points, on the structure relaxed from parallel spins. With the two compared states relaxed and with the full k-points, this state lies 44 meV per Ru below the state without moments."]}}